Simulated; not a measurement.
{"formula": "HgIn4Br4", "space_group": "C2/m", "property": "effective masses", "method": {"name": "r²SCAN+rVV10 without spin–orbit coupling or phonons, as the bare bands' conductivity masses, averaged over each edge's carriers at 300 K", "program": "The DFT code and BoltzTraP2 26.3.1", "known_error": "In our tests against HSE06 with spin–orbit coupling, r²SCAN's mean masses were 8% off for the electrons of 12 semiconductors and 13% off for the holes of nine, which were mostly too light."}, "notes": ["A carrier's mass is the harmonic mean over directions.", "The distance to the next band is the least at one k-point, among the states within 0.1 eV of the edge.", "Spin–orbit coupling on its heavy atoms can change the masses markedly.", "Coordinates of k are in the reciprocal axes of the conventional cell.", "The remaining notes are on the crystal's structure and ground state.", "The gap in r²SCAN+rVV10 is typically 20 to 30% too narrow, by our tests."], "caution": "The crystal's structure or ground state is in some doubt; see the notes after the results.", "values": {"electron_mass_mₑ": 0.38, "electron_masses_by_direction_mₑ": {"along b": 0.31, "at 21° from the normal to the ab plane": 0.32, "along [10−1]": 0.65}, "electron_density_of_states_mass_mₑ": 0.93, "effective_density_of_conduction_states_at_300_K_per_cm3": 2.2e+19, "conduction_bottom_at": "near k = (0.27, 0.4, 0.2)", "distance_to_the_next_conduction_band_eV": 0.39, "hole_mass_mₑ": 0.81, "hole_masses_by_direction_mₑ": {"along b": 0.62, "at 11° from the normal to the bc plane": 0.68, "at 11° from c": 1.7}, "hole_density_of_states_mass_mₑ": 2.4, "effective_density_of_valence_states_at_300_K_per_cm3": 9.2e+19, "valence_top_at": "near k = (0, 0.51, 0)", "distance_to_the_next_valence_band_eV": 0.23}, "structure": {"cell": {"a": 13.72, "b": 6.222, "c": 9.308, "beta": 130.37}, "sites": [["Hg", "2a", 0, 0, 0], ["In", "4i", 0.1217, 0, 0.4105], ["In", "4i", 0.2999, 0, 0.2204], ["Br", "4i", 0.1683, 0, 0.7919], ["Br", "4i", 0.4563, 0, 0.7036]], "relaxed_in": "r²SCAN+rVV10", "starting_structure": "a calculated one from the Alexandria database"}, "ground_state": {"method": "r²SCAN+rVV10", "program": "dft", "energy_above_hull_meV_per_atom": 84, "magnetic_order": "none"}, "notes_on_the_results": {"notes": ["The valence band comes within 0.02 eV of its top at a point near k = (0.12, 0.46, 0.3) too.", "The remaining notes are on the crystal's structure and ground state.", "The crystal's relaxation moved far from the starting structure."]}, "run_times": {"this_property": ["r²SCAN+rVV10 single point with band energies, 6 runs (9 atoms, 36 k-points): from 8 s (bands at 55 k-points) to 30 s (bands at 320 k-points) on 16 vCPUs (Intel Xeon), summing to 1.7 min.", "r²SCAN+rVV10 single point with band energies (9 atoms, 36 k-points, bands at 2 k-points): 9 s on 4 vCPUs (Intel Xeon).", "BoltzTraP2, band interpolation and Boltzmann transport (9 atoms, 5 bands, 785 irreducible k-points): 32 s on 4 vCPUs (AMD EPYC).", "Together these used 30 vCPU-minutes."]}}